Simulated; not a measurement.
{"formula": "P", "space_group": "Pmna", "property": "one free layer's structure and bands, and the energy to peel it off the crystal", "method": {"name": "r²SCAN+rVV10, with HSE06 for the gap that is marked so", "program": "dft", "known_error": "In our tests its exfoliation energies lay within the wide scatter of measurements for three crystals and 35% under the one measurement for a fourth, the gaps of 11 monolayers were on average a fifth narrower than tunnelling spectra give on a substrate (which itself narrows them), and the ionisation energies of three dichalcogenides were within 0.15 eV of the usual values on a substrate, so that with the narrow gaps their affinities came out 0.4 to 0.6 eV too large, while wide-gap BN's ionisation energy was 1.5 eV too small. Those tests were all without HSE06."}, "notes": ["The layer's values leave out spin–orbit coupling.", "The layer was relaxed with about 14 Å of vacuum between its images, keeping its symmetry, and wasn't tested for distortions or unstable vibrations. Its cell is converged to about 0.3% by its stress, with any steps made between relaxations in fixed cells.", "The space group and the ground state are the bulk crystal's, as are the sizes of the errors in the later notes, though their warnings about the method hold for the layer too."], "caution": "Some of these results are doubtful; see the notes after them.", "structure": {"free_layer": {"layer_group_in_its_standard_setting": "pman", "cell": {"a": 3.287, "b": 4.591, "gamma": 90.0}, "columns": ["element", "x", "y", "height_Å"], "atoms": [["P", 0.0, 0.9101, -1.045], ["P", 0.5, 0.5899, -1.045], ["P", 0.0, 0.0899, 1.045], ["P", 0.5, 0.4101, 1.045]], "relaxed_in": "r²SCAN+rVV10"}, "bulk_crystal": {"cell": {"a": 3.294, "b": 5.676, "c": 4.47}, "sites": [["P", "4h", 0, 0.1871, 0.0852]], "relaxed_in": "r²SCAN+rVV10", "starting_structure": "a calculated one from the Alexandria database"}}, "values": {"exfoliation_energy_meV_per_Å2": 18.5, "exfoliation_energy_meV_per_atom": 68, "exfoliation_energy_from_a_better_stacking_meV_per_Å2": 25.1, "layer_band_gap_eV": 1.03, "layer_gap_is_direct": true, "layer_valence_top_at": "Γ", "layer_conduction_bottom_at": "Γ", "layer_band_gap_hse06_eV": 1.53, "layer_ionisation_energy_eV": 5.19, "layer_electron_affinity_eV": 4.16, "layer_magnetic_order": "none", "layer_thickness_between_outermost_nuclei_Å": 2.09, "layer_strain_when_freed_percent": {"least": -0.2, "greatest": 2.7}, "layer_spacing_in_the_crystal_Å": 5.68, "shortest_contact_between_layers_Å": 3.63}, "ground_state": {"method": "r²SCAN+rVV10", "program": "dft", "energy_above_hull_meV_per_atom": 29, "magnetic_order": "none"}, "notes_on_the_results": {"notes": ["By an estimate from runs of rigid layers, the crystal would gain 6.5 meV/Å² by sliding its layers to another stacking.", "Where the edges lie is less sure than the gap, since other valleys may come close.", "In HSE06, by the DFT code, at the same positions and without spin–orbit coupling, the layer's gap is 1.53 eV, direct or nearly so. The crystal's gap in HSE06 is 0.33 eV.", "The shortest contact between the crystal's layers is P–P, which may be partly a chemical bond, unlike those in the van der Waals crystals of our tests.", "The remaining notes are on the crystal's structure and ground state.", "The crystal lies 29 meV per atom above another structure of this formula, in space group P2/c.", "The ground state's bands, in r²SCAN+rVV10, touch or overlap only slightly, and that functional can close a real gap."]}, "run_times": {"this_property": ["r²SCAN+rVV10 single point, 28 runs (4 atoms, 2,652 k-points): 7 to 16 s each on 16 vCPUs, summing to 5.2 min.", "r²SCAN+rVV10 single point, 3 runs (4 atoms): from 5 s (35 k-points, cell with vacuum) to 18 s (2,652 k-points) on 4 vCPUs (AMD EPYC), summing to 33 s.", "r²SCAN+rVV10 relaxation in a fixed cell, 5 runs (4 atoms, 221 k-points, cell with vacuum): from 6 s (3 steps) to 10 s (4 steps) on 16 vCPUs (AMD EPYC), summing to 37 s.", "r²SCAN+rVV10 single point with band energies, 2 runs (4 atoms, 35 k-points, cell with vacuum): 5 s (bands at 5 k-points) and 9 s (bands at 69 k-points) on 4 vCPUs (AMD EPYC).", "HSE06 single point with band energies, 5 runs (4 atoms): from 11 s (70 k-points, bands at 7 k-points) to 14 s (192 k-points, bands at 4 k-points) on 16 vCPUs (AMD EPYC), summing to 60 s.", "Together these used 1.9 vCPU-hours."]}}